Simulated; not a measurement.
{"formula": "K2CaPbCl6", "space_group": "P2_1/c", "property": "orbital make-up of the electronic states", "method": {"name": "r²SCAN+rVV10, with Löwdin's projections of the states", "program": "our DFT code", "known_error": "In our tests on 61 crystals, our DFT code and VASP agreed within 0.05 eV on a centre and 1 point on a share nine times in ten, but another choice of orbitals often changes a share by 10 to 60% of itself, and typically moves a centre by 0.1 eV, or by 0.3 for an early metal's d and 0.7 for a metal's p."}, "notes": ["Our DFT code projects the states on free atoms' orbitals, made orthogonal by Löwdin's method, and our own script averages over energy, so counts and shares are approximate.", "A shell's centre is the mean energy of the middle 80% of its filled states, over all its element's atoms, and its marks are the means around their 10% and 90% points. Its count includes its share of the bonds, so a formally empty shell has one too.", "Energies are from the valence-band top, and states are counted down to −17 eV. A shell may have gaps between its marks, so its centre is a mean and needn't be a level. Weight in a distant band can pull a mark far out, and the centre too.", "The shares of the highest filled and the lowest empty state are means over any states that are degenerate with them. Those within 0.3 eV can differ, since a flatter band nearby can outweigh that state.", "The rest of the states lies in shells that aren't named, such as most elements' outer s, or in no orbital, as between the atoms. Most metals' empty p shells aren't projected on, so their neighbours' counts and shares take in part of that weight.", "The empty d shell of Ca is projected on for the shares, and not for the counts.", "The d shell of Ca is wide enough to take in part of the neighbours' states, so its weight in the filled states can be too high.", "These states are calculated without spin–orbit coupling, which would split Pb 6p.", "The remaining notes are on the crystal's structure and ground state.", "Without spin–orbit coupling, the gap in r²SCAN+rVV10 of a halide of Tl or Pb is typically about 10% too narrow.", "With spin–orbit coupling a gap in r²SCAN+rVV10 is usually too narrow, so it needn't be nearer the real one than the gap without."], "structure": {"cell": {"a": 7.187, "b": 7.76, "c": 12.728, "beta": 124.54}, "sites": [["K", "4e", 0.2181, 0.0849, 0.7497], ["Ca", "2a", 0, 0, 0], ["Pb", "2d", 0.5, 0, 0.5], ["Cl", "4e", 0.1121, 0.2001, 0.4364], ["Cl", "4e", 0.2478, 0.6852, 0.4393], ["Cl", "4e", 0.3675, 0.042, 0.2425]], "relaxed_in": "r²SCAN+rVV10", "starting_structure": "a calculated one from the Alexandria database"}, "values": {"filled_shells": {"K 3p": {"electrons_per_atom": 6.0, "centre_eV": -11.61, "lower_mark_eV": -11.7, "upper_mark_eV": -11.5}, "Pb 6s": {"electrons_per_atom": 2.0, "centre_eV": -5.57, "lower_mark_eV": -7.3, "upper_mark_eV": -0.1}, "Pb 6p": {"electrons_per_atom": 1.2, "centre_eV": null, "lower_mark_eV": null, "upper_mark_eV": -2.1}, "Cl 3p": {"electrons_per_atom": 5.7, "centre_eV": -1.52, "lower_mark_eV": -2.5, "upper_mark_eV": -0.8}}, "shares_within_0.3_eV_of_the_valence_band_top_percent": {"Cl 3p": 76, "Pb 6s": 20, "Ca 3d": 2, "the rest": 2}, "shares_within_0.3_eV_of_the_conduction_band_bottom_percent": {"Pb 6p": 63, "Cl 3p": 10, "Ca 3d": 10, "the rest": 18}, "shares_of_the_highest_filled_state_percent": {"Cl 3p": 78, "Pb 6s": 21, "the rest": 1}, "shares_of_the_lowest_empty_state_percent": {"Pb 6p": 59, "Ca 3d": 11, "Cl 3p": 8, "the rest": 22}}, "ground_state": {"method": "r²SCAN+rVV10", "program": "our DFT code", "energy_above_hull_meV_per_atom": 22, "magnetic_order": "none"}, "notes_on_the_results": {"notes": ["Part of Pb 6p lies far down, among the s bands, which pull its lower mark down to −13.8 eV, and can pull its centre too, which comes out at −4.32 eV, so neither is given as a value.", "The highest energy at which K 3p holds most of the states is −11.52 eV, and the next band begins 4.85 eV above that."]}, "run_times": {"this_property": ["Our DFT code, r²SCAN+rVV10 single point with density of states, 2 runs (20 atoms, 48 k-points, 336-point k-mesh for the density of states): 69 to 97 s each on 16 vCPUs (Intel Xeon).", "Of these, the runs added for the analysis of the shells (methods run: r²SCAN+rVV10) used 18 vCPU-minutes.", "Of these, the runs added for the analysis of the band edges (methods run: r²SCAN+rVV10) used 26 vCPU-minutes.", "A calculation may also rest on runs that weren't added for it."]}}